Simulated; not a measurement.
{"formula": "YTe2", "space_group": "P4/nmm", "property": "phonon-limited electrical resistivity", "method": {"name": "Harmonic phonons and their coupling to the electrons by linear response in PBEsol, with spin–orbit coupling, and then the Boltzmann equation, whose result our own script scales to the converged plasma energy", "program": "dft", "known_error": "In our tests on 16 heavy metals it gave 0.6 to 1.3 times the measured resistivities, and typically 0.85 times."}, "notes": ["The mesh of phonons stands for a supercell 16 Å wide. The electrons' smearing of 0.4 eV, with which the phonons were calculated, can hide a weak charge-density wave. For the sums over the Fermi surface, the phonons and their coupling were interpolated onto a much denser mesh.", "The resistivity that is given without an axis is the inverse of the conductivity's mean over directions, the mean free path is a mean too, and the plasma energy a root mean square.", "In our tests on 19 superconductors, which were without spin–orbit coupling, λ in PBEsol missed the value inferred from experiment by a factor of 1.4 on average.", "It's in PBEsol since we don't run r²SCAN's linear response with spin–orbit coupling.", "The remaining notes are on the crystal's structure and ground state.", "A real form can lie above another if it is made at high pressure or temperature. DFT can also misrank two forms, as r²SCAN puts rutile above anatase, and hcp Co above bcc."], "caution": "Some of these results are doubtful; see the notes after them.", "values": {"resistivity_300K_microohm_cm": 30, "resistivity_by_axis_300K_microohm_cm": {"a": 20, "c": 490}, "resistivity_rise_300K_percent_per_K": 0.34, "resistivity_77K_microohm_cm": 6.2, "resistivity_of_8nm_wire_along_best_of_three_axes_300K_microohm_cm": 47, "current_weighted_mean_free_path_300K_nm": 11, "drude_lifetime_300K_fs": 7.5, "electronic_thermal_conductivity_by_wiedemann_franz_300K_W_per_m_K": 25, "plasma_energy_eV": 4.7, "plasma_energy_by_axis_eV": {"a": 5.7, "c": 0.67}, "root_mean_square_fermi_speed_1e6_m_per_s": 1.12, "states_of_both_spins_at_fermi_level_per_eV_per_atom": 0.19, "electron_phonon_coupling_lambda": 0.45, "transport_electron_phonon_coupling": 0.61, "phonon_energy_below_which_half_of_the_transport_coupling_lies_meV": 10, "phonon_energy_below_which_half_of_the_resistivity_at_77K_lies_meV": 9.3}, "structure": {"origin_choice": 2, "cell": {"a": 4.429, "c": 8.847}, "sites": [["Y", "2c", 0.25, 0.25, 0.271], ["Te", "2a", 0.75, 0.25, 0], ["Te", "2c", 0.25, 0.25, 0.6286]], "relaxed_in": "r²SCAN+rVV10", "starting_structure": "a calculated one from the Materials Project"}, "ground_state": {"method": "r²SCAN+rVV10", "program": "dft", "energy_above_hull_meV_per_atom": 40, "magnetic_order": "none"}, "notes_on_the_results": {"notes": ["A separate calculation in r²SCAN, without spin–orbit coupling, found an imaginary harmonic phonon, of 2.2i meV. So the crystal may distort, or its softest phonons may depend much on the method or the meshes, and these values may be well off.", "The values aren't for the structure given, but for the one to which it relaxes again in PBEsol without dispersion forces or spin–orbit coupling, where its volume is 3.2% smaller.", "In μΩ cm, the resistivity is 1207 times the transport coupling, λ_tr, over the square of the plasma energy in eV, times 0.98 for how fully 300 K excites the phonons, and times 0.90 for the rest: the current favours the states that scatter least, and the bands change within kT of the Fermi level. The rise with temperature and the value at 77 K are by Ziman's formula, which at 77 K lay 10 to 80% above the full Boltzmann equation in our tests.", "The wire is a square one along a, the best of three directions at right angles, whose walls scatter every electron diffusely. Wires in other directions may differ: in our two tests on cubic metals, they gave up to 7% more in NiAl, and about twice as much in ReO₃.", "The mean free path isn't scaled to the converged plasma energy, and its convergence with the mesh for the Fermi surface wasn't checked. With an eighth of the points on the mesh for the Fermi surface, the resistivity comes out 2% lower, and changes by up to 2% along single directions, and the wire's differs by 1%. The full mesh's density of states is within 3% of the converged one. There were 2 runs, in which the phonons' mesh, the k-points and the Fermi surface's mesh stood for supercells of the following widths. At 12, 37 and 99 Å, the softest phonons depended much on their interpolation, and λ was 0.44. The run at 16, 32 and 95 Å gave this result. At q = (0, 0, 0.5) and q = (0.5, 0, 0.5) in the reciprocal axes of the cell that is given, where a distortion would double the primitive cell, the phonons are merely interpolated, so an instability there could be missed.", "The remaining notes are on the crystal's structure and ground state.", "Another structure of this formula, one from Alexandria in space group Immm, lies 19 meV per atom below the crystal."]}, "run_times": {"this_property": ["PBEsol single point, 2 runs (6 atoms): 5 s (75 k-points) and 9 s (512 k-points) on 4 vCPUs (AMD EPYC).", "PBEsol relaxation, 2 runs (6 atoms): 11 s (216 k-points, 6 steps) and 12 s (512 k-points, 4 steps) on 4 vCPUs (AMD EPYC).", "PBEsol+SOC DFPT electron–phonon coupling with its ground state, Boltzmann resistivity and Eliashberg equations, 2 runs (6 atoms): 37 min (144 k-points, 18-point q-mesh, 3,888-point fine k- and q-mesh) and 44 min (216 k-points, 8-point q-mesh, 4,096-point fine k- and q-mesh) on 60 vCPUs (Intel Xeon).", "Together these used 81 vCPU-hours."]}}